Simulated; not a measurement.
{"formula": "RhPt3", "space_group": "Pm-3m", "property": "electric field gradients and quadrupole couplings", "method": {"name": "r²SCAN", "program": "dft", "known_error": "These runs use the DFT code's usual PAW data, as the ground state did."}, "notes": ["The gradients are for atoms at rest. Vzz is the tensor's principal value of largest size.", "Spin–orbit coupling is left out, which can move the gradients at and beside Pt. In our tests it moved some heavy elements' by next to nothing, and Bi's in Bi₂Se₃ by over half.", "We haven't compared a gradient at Pt with measurement, so the known error doesn't cover it.", "The gradients are those of the magnetic state, whose order, uneven filling of the orbitals or slight distortion can give a site a gradient or an asymmetry that the structure's symmetry forbids. Where it makes a site's atoms differ, the largest is given.", "The remaining notes are on the crystal's structure and ground state.", "The magnetic orders were compared without spin–orbit coupling, which is strong on Rh, and can change which is lowest."], "caution": "The crystal's structure or ground state is in some doubt; see the notes after the results.", "structure": {"cell": {"a": 3.913}, "sites": [["Rh", "1a", 0, 0, 0], ["Pt", "3c", 0, 0.5, 0.5]], "relaxed_in": "r²SCAN", "starting_structure": "a calculated one from the Materials Project"}, "values": {"sites": {"Rh": {"Vzz_1e21_V_per_m2": 0.0}, "Pt": {"Vzz_1e21_V_per_m2": 0.07, "asymmetry": 0.0, "Vzz_axis": "along ⟨100⟩"}}}, "ground_state": {"method": "r²SCAN", "program": "dft", "energy_above_hull_meV_per_atom": 10, "magnetic_order": "ferromagnetic"}, "notes_on_the_results": {"notes": ["Among the atoms of Pt, Vzz lies along 3 different directions.", "By Löwdin's projections in the DFT code, Pt's d orbitals hold 8.90 electrons, and dxy + dx²−y² − (dxz + dyz)/2 − dz² is +0.01, with z along the axis of Vzz. These counts move charge from anions to cations, so they compare only between sites with like neighbours, and to about 0.03 electron. A positive imbalance makes Vzz more positive, but uneven p orbitals, which aren't counted, often outweigh it.", "The gradient at Pt is what is left of large parts that cancel.", "The remaining notes are on the crystal's structure and ground state.", "The crystal lies 10 meV per atom above another structure of this formula, one from the Materials Project in space group I4/mmm.", "DFT often gives a metal weak moments that the real one lacks, so this one's may not be real.", "Spin–orbit coupling takes the ground state's largest spin moment from 0.74 to 0.34 μB."]}, "run_times": {"this_property": ["r²SCAN single point with electric field gradients (4 atoms, 16,000 k-points, spin-polarised): 32 s on 4 vCPUs (AMD EPYC).", "r²SCAN single point with electric field gradients on a coarser k-mesh as a check (4 atoms, 6,912 k-points, spin-polarised): 54 s on 4 vCPUs (Intel Xeon).", "r²SCAN single point (4 atoms, 3,456 k-points, spin-polarised): 33 s on 4 vCPUs (AMD EPYC).", "Together these used 7.9 vCPU-minutes."]}}